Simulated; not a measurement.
{"step": "Al(CH3)2Cl2* → Al(CH3)Cl2* + CH3*", "face": "Al₃Ti(110)", "about": "Part of a network of reactions for the thermal atomic layer deposition of Al3Ti on itself. The slab was cut from the crystal at rev-vdW-DF2's lattice (a = 3.833, c = 8.610 Å), and is 8.1 Å thick, with its lowest 57% of atoms held and Al outermost. In rev-vdW-DF2 it had the lowest surface energy of 23 endings of 9 low-index faces that aren't polar, each in its smallest cell, at chemical potentials midway between those of the film's equilibria with its two neighbouring solids. In rev-vdW-DF2's tests of this slab with Cl, CO and an adatom, a finer k-mesh than the energies' moved an energy of adsorption by up to 0.03 eV (1.9%), a wider cell (where the site was the same) by 0.007 eV (0.5%), and more held layers by 0.07 eV (4.5%), where the percentages are of those energies' mean size.", "method": "Plane-wave PAW DFT in our DFT code. rev-vdW-DF2 made the structures and vibrations, from starts that learned potentials proposed, and r²SCAN+rVV10, optB88-vdW and RPBE are single points on those structures. optB88-vdW is close kin to rev-vdW-DF2, so their agreement shows little, and RPBE has no dispersion, so it binds large fragments too weakly. A star marks what is adsorbed. Each fragment is alone in its cell on a clean face, where a film that grows is crowded and rough. Energies are electronic, with no zero-point energy unless they say so. The slab is Al66Ti18, with its lowest 48 atoms held, in a cell of 1.40 nm² by 27.5 Å, with a dipole correction. Its k-mesh is 2×2 shifted for structures and 3×3 shifted for energies, which are extrapolated from a Gaussian smearing of 0.2 eV. Each energy had a search for lower electronic states. rev-vdW-DF2's also tested for a magnet, and the other methods have spin only where it found one. Wavenumbers are with the slab held still, so by the reduced mass the stretch of a bond to one of its atoms is too low, by up to about half where that atom is much the lighter. Reactants and products are each at their lowest found, and apart, from runs that aren't among those timed here. Atoms count as bonded within 1.22 times the sum of their covalent radii plus 0.1 Å, and hollows of different stacking aren't told apart.", "search": "The learned potential PET-MAD began 18 scans and 40 guesses with the bonds half made, and refined the lowest, which it also tried at 24 other places. Another learned potential climbed from 32 copies of the lowest tops. DFT tried 3 of the lowest paths, and a lower one may exist. Moves between sites and conformers are taken to be faster than the step. One calculator jumped between all these structures, which is the likely cause of any warning on its trajectory's energy.", "known_errors": ["Against 15 barriers of small molecules on Ru, Rh, Ir and NiAl, derived from measurements (three are those of functionals that match molecular beams, one of them RPBE), the mean absolute error was 0.41 eV (46% of the mean size) in rev-vdW-DF2, 0.50 (55%) in r²SCAN+rVV10, 0.35 (39%) in optB88-vdW and 0.16 (18%) in RPBE. On average rev-vdW-DF2 put the 7 from the gas 0.56 eV (77%) too low, the 5 splittings on the surface 0.29 eV (31%) too low and the 3 recombinations 0.28 eV (22%) too high. In rev-vdW-DF2, 29 differences between them of over 0.2 eV (0.87 on average) were 58% off, and 86% had the right sign. So rev-vdW-DF2 missed our pass mark (0.2 eV and 25%, with differences under 50% off and 85% right in sign). RPBE met it. Trends between faces are barely tested. No measured case had a halogen, a precursor or a large ligand, or was on Mo or a silicide.", "In all 26 whole reactions that were checked against tabulated enthalpies (of metal halides, carbonyls and RuO₄), all four methods put the way from the gaseous precursor to the film too far uphill, by a mean 1.6 to 1.9 eV a molecule (47% to 57% of the mean size). Their spread doesn't show this error, and how it's shared among the steps is unknown.", "A random 162 steps were searched again on PET-MAD alone, about three times as hard and from another seed. In rev-vdW-DF2 its top was over 0.1 eV lower (about 14% of a typical barrier) in 24, and that much higher in 11. Only 10 of the lower ones were converged saddles that lead to the products, and those were at most 0.5 eV lower.", "As a test of the program alone, VASP made r²SCAN+rVV10 single points on the same structures for 1099 steps of smaller fragments without spin. Its barriers differed from our DFT code's by a mean 0.004 eV (0.6% of their mean size), and by at most 0.03."], "outcome": "The top is a saddle that was converged on DFT's forces, with a negative curvature along its mode. DFT relaxations from its two sides gave the structures before and after it. Those could stop at 0.05 eV/Å, so either may be a shelf and no true minimum.", "top_above_the_reactants_eV": {"rev-vdW-DF2": 1.05, "r²SCAN+rVV10": 1.1, "optB88-vdW": 1.04, "RPBE": 0.93, "range": "0.17 eV, 17% of their mean size (0.06 eV without RPBE)"}, "reaction_energy_eV": {"rev-vdW-DF2": -0.32, "r²SCAN+rVV10": -0.37, "optB88-vdW": -0.22, "RPBE": -0.16, "range": "0.21 eV, 79% of their mean size (0.15 eV without RPBE)", "signs": "agree"}, "rates": {"about": "By transition-state theory, at kT/h over the highest in free energy of the top and the two sides, with no tunnelling, diffusion or count of equivalent paths. Where two fragments meet, a constant is per site, and is to be multiplied by both coverages. The adsorbate's atoms vibrate harmonically on a rigid slab, with imaginary modes and those under 50 cm⁻¹ raised to that, which understates the entropy of what is loosely bound.", "°C": [200, 300, 400], "forward": {"rev-vdW-DF2_zero_point_change_to_the_top_eV": -0.02, "rev-vdW-DF2_prefactor_over_the_top_at_300_°C_per_s": "1.3e+13", "log10_rate_constant_per_s": {"rev-vdW-DF2": [2.1, 4.0, 5.4], "r²SCAN+rVV10": [1.5, 3.5, 5.0], "optB88-vdW": [2.1, 4.1, 5.4], "RPBE": [3.3, 5.0, 6.3], "range": [1.8, 1.5, 1.3], "range_without_RPBE": [0.6, 0.6, 0.4]}}, "backward": {"rev-vdW-DF2_zero_point_change_to_the_top_eV": 0.02, "rev-vdW-DF2_prefactor_over_the_top_at_300_°C_per_s": "8.1e+12", "log10_rate_constant_per_s": {"rev-vdW-DF2": [-1.9, 0.7, 2.5], "r²SCAN+rVV10": [-2.9, -0.2, 1.8], "optB88-vdW": [-0.7, 1.6, 3.3], "RPBE": [1.1, 3.2, 4.6], "range": [4.0, 3.4, 2.8], "range_without_RPBE": [2.2, 1.8, 1.5]}}}, "in_rev-vdW-DF2": {"apart": {"Al(CH3)2Cl2*": "Cl to 1 Al (×2)", "Al(CH3)Cl2*": "Al to 4 Al and 1 Ti; Cl to 1 Al (×2)", "CH3*": "C to 1 Al"}, "along_the_path": {"before": {"eV_against_the_top_on_the_structures_mesh": -1.06, "parting_Al1–C6_Å": 1.96, "bonded": "Cl to 1 Al (×2)"}, "top": {"eV_against_the_top_on_the_structures_mesh": 0.0, "parting_Al1–C6_Å": 3.68, "bonded": "C to 1 Al"}, "after": {"eV_against_the_top_on_the_structures_mesh": -0.66, "parting_Al1–C6_Å": 3.77, "bonded": "Al to 1 Al; C to 1 Al; Cl to 1 Al (×2)"}}, "at_the_top": {"bonds_to_the_slab_Å": {"C6–Al(s)": [2.02]}, "own_bonds_Å": {"Al1–C2": 1.93, "Al1–Cl10": 2.12, "Al1–Cl11": 2.11}, "bader_charge_e": -0.78, "bader_charges_e": {"Al1": 2.28, "C2": -0.74, "C6": -0.67, "Cl10": -0.83, "Cl11": -0.83}, "work_function_eV": {"clean": 4.3, "with_it": 4.04}, "largest_move_of_a_slab_atom_Å": 0.29, "wavenumbers_cm-1": "27i 13 20 39 40 52 71 88 97 117 142 149 161 392 449 524 598 635 662 682 704 1122 1191 1391 1396 1397 1400 2887 2945 2969 2995 3017 3043", "structure_Å": "Al1 0.00 0.00 3.94; C2 -1.13 0.69 5.36; H3 -0.62 0.57 6.33; H4 -2.08 0.15 5.40; H5 -1.33 1.76 5.21; C6 -3.23 0.63 2.29; H7 -2.48 1.40 2.56; H8 -4.16 0.87 2.84; H9 -2.87 -0.36 2.63; Cl10 1.66 1.13 3.24; Cl11 -0.10 -1.98 3.23; Al(s) -3.45 0.62 0.29"}}, "run_times": ["a search for a fragment's poses with the learned potential PET-MAD (95 atoms): 840 s on 16 vCPUs (Intel Xeon).", "a search for a step's saddles with the learned potential PET-MAD (95 atoms): 1,748 s on 16 vCPUs (AMD EPYC).", "rev-vdW-DF2 search for a saddle and its ends in our DFT code, with the learned potential PET-MAD choosing the steps, 2 runs (95 atoms): 165 to 2,022 s each on 16 vCPUs (AMD EPYC, Intel Xeon).", "rev-vdW-DF2 relaxation of a slab in our DFT code (84 atoms): 22 s on 16 vCPUs (AMD EPYC).", "rev-vdW-DF2 single point on a slab in our DFT code, with a search for lower electronic states, 3 runs (84 to 95 atoms): 15 to 247 s each on 16 vCPUs (AMD EPYC).", "r²SCAN+rVV10 single point on a slab in our DFT code, with a search for lower electronic states, 2 runs (84 to 95 atoms): 85 to 198 s each on 16 vCPUs (AMD EPYC, Intel Xeon).", "optB88-vdW single point on a slab in our DFT code, with a search for lower electronic states, 2 runs (84 to 95 atoms): 29 to 114 s each on 16 vCPUs (AMD EPYC, Intel Xeon).", "RPBE single point on a slab in our DFT code, with a search for lower electronic states, 2 runs (84 to 95 atoms): 21 to 34 s each on 16 vCPUs (AMD EPYC).", "searches for saddles and their ends with a learned potential, and not DFT (95 atoms): 14 s on one shared H100.", "rev-vdW-DF2 force constants of an adsorbate by finite differences in our DFT code, 2 runs (95 atoms): 450 to 471 s each on 16 vCPUs (AMD EPYC)."]}